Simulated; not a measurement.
{"formula": "Pd9AgAl2", "space_group": "P4/mmm", "property": "plasma frequency and Fermi velocity", "method": {"name": "r²SCAN", "program": "The DFT code and BoltzTraP2 26.3.1", "known_error": "In our tests on 28 metals, its plasma frequencies missed the measured ones by 13% in the median and were mostly too high, most of all in the magnets Fe and FeSn, at 1.7 and 2.6 times the measured."}, "notes": ["BoltzTraP2 interpolated the bands from 4908 irreducible k-points. The sums over the Fermi surface are at 300 K, without spin–orbit coupling. The plasma frequency is Drude's, unscreened. All electrons are taken to have one mean free path λ, which isn't calculated. Correlations that make electrons heavier are left out."], "structure": {"cell": {"a": 3.936, "c": 11.482}, "sites": [["Pd", "1a", 0, 0, 0], ["Pd", "2e", 0, 0.5, 0.5], ["Pd", "2g", 0, 0, 0.3372], ["Pd", "4i", 0, 0.5, 0.1755], ["Ag", "1c", 0.5, 0.5, 0], ["Al", "2h", 0.5, 0.5, 0.3348]], "relaxed_in": "r²SCAN", "starting_structure": "a calculated one from the Alexandria database"}, "values": {"plasma_frequency_eV": 4.11, "rms_fermi_velocity_1e5_m_per_s": 3.53, "resistivity_times_mean_free_path_1e-16_ohm_m2": 12.3, "lowest_plasma_frequency_eV": 3.94, "highest_plasma_frequency_eV": 4.2, "resistivity_times_mean_free_path_along_best_axis_1e-16_ohm_m2": 12.1, "resistivity_times_mean_free_path_along_worst_axis_1e-16_ohm_m2": 12.9}, "ground_state": {"method": "r²SCAN", "program": "dft", "energy_above_hull_meV_per_atom": 47, "magnetic_order": "none"}, "notes_on_the_results": {"notes": ["The plasma frequency is 4.20 eV in the ab plane and 3.94 along c, with a root mean square of 4.11. On their own k-mesh, these sums have 0.77 states per eV and atom at the Fermi level.", "The resistivity times λ is 12.1 × 10⁻¹⁶ Ω m² in the ab plane and 12.9 along c, with a harmonic mean of 12.3."]}, "run_times": {"this_property": ["r²SCAN single point with band energies (12 atoms, 256 k-points, bands at 56 k-points): 24 s on 4 vCPUs (Intel Xeon).", "r²SCAN single point with band energies, 18 runs (12 atoms, 256 k-points): from 7 s (bands at 126 k-points) to 55 s (bands at 320 k-points) on 16 vCPUs, summing to 6.0 min.", "BoltzTraP2, band interpolation and Boltzmann transport, 5 runs (12 atoms): from 9 s (11 bands, 56 irreducible k-points) to 33 s (11 bands, 1,836 irreducible k-points) on 4 vCPUs (AMD EPYC), summing to 77 s.", "BoltzTraP2, band interpolation and Boltzmann transport (12 atoms, 11 bands, 4,908 irreducible k-points): 3.1 min on 32 vCPUs (AMD EPYC).", "Together these used 3.4 vCPU-hours."]}}